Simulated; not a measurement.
{"material": "amorphous Co₈₁Zr₁₉", "nominal_atomic_percent": {"Co": 81.0, "Zr": 19.0}, "how_its_cells_were_made": "The learned potential PET-OMat-S 1.0 cooled 4 melts of about 100 atoms (starting temperature 1600 to 1800 K) at 13 to 14 K/ps, with its pressure corrected to DFT's, to 45% of their starting temperature, and then to 300 K in a few ps. VASP, in r²SCAN at one k-point, with collinear spin from a ferromagnetic start, then relaxed each glass's atoms and volume at 0 K. So fast a quench leaves more disorder than a real glass has, and the composition may really crystallise or unmix.", "cell": "Number 3 of 4. One cell's values scatter about the glass's.", "atoms_in_the_cell": {"Co": 80, "Zr": 19}, "structure": {"method": "A learned potential's quench, relaxed in r²SCAN by VASP.", "cubic_cell_side_angstrom": 10.884, "positions_angstrom": {"Co": [[2.93, 5.21, 0.85], [2.55, 2.8, 2.17], [1.13, 8.43, 7.87], [6.8, 8.86, 8.77], [1.54, 4.29, 9.87], [4.8, 9.94, 7.98], [8.49, 4.73, 7.83], [6.93, 2.47, 6.35], [5.1, 2.66, 1.78], [1.43, 8.74, 5.58], [9.72, 0.86, 2.44], [2.36, 2.51, 6.2], [7.29, 3.5, 0.65], [2.41, 7.81, 0.92], [7.75, 8.3, 10.81], [9.5, 5.85, 5.84], [3.93, 9.7, 5.09], [10.15, 8.05, 6.35], [0.93, 4.31, 1.9], [3.52, 0.89, 1.26], [10.2, 10.64, 0.19], [0.67, 8.33, 10.16], [9.29, 3.48, 2.35], [4.11, 7.16, 2.31], [0.8, 6.2, 0.33], [5.46, 5.15, 0.99], [4.37, 6.98, 10.86], [6.23, 7.54, 1.32], [10.76, 10.37, 7.04], [3.25, 2.9, 10.75], [5.72, 8.8, 3.34], [3.24, 7.98, 7.17], [8.56, 5.52, 3.71], [6.22, 1.22, 0.33], [0.96, 10.56, 9.33], [5.47, 0.33, 2.57], [0.41, 4.15, 6.28], [0.23, 1.7, 6.56], [8.78, 1.63, 0.4], [1.05, 6.42, 5.7], [8.34, 9.51, 6.58], [8.15, 7.75, 4.91], [7.8, 5.76, 1.41], [4.86, 7.61, 8.79], [4.45, 3.57, 5.84], [4.09, 5.0, 9.6], [2.16, 4.32, 4.61], [9.15, 3.38, 6.0], [3.17, 0.61, 9.82], [1.46, 2.17, 8.71], [3.68, 2.69, 8.35], [6.95, 0.1, 7.64], [2.94, 9.03, 9.41], [9.43, 6.83, 10.57], [3.67, 9.68, 2.57], [8.1, 7.07, 7.44], [4.87, 1.29, 6.63], [8.5, 1.95, 4.35], [10.07, 5.97, 1.97], [1.3, 0.19, 2.55], [6.28, 6.48, 3.4], [5.67, 3.82, 7.89], [10.82, 4.97, 4.02], [10.43, 3.38, 8.29], [10.43, 7.34, 4.04], [9.96, 1.04, 8.97], [1.46, 0.09, 4.9], [8.89, 0.98, 6.6], [7.38, 1.82, 2.37], [5.05, 5.96, 7.27], [5.34, 1.15, 9.02], [5.94, 2.47, 4.23], [1.67, 6.36, 2.88], [1.99, 10.04, 0.59], [8.31, 7.75, 2.65], [1.78, 8.71, 3.34], [6.95, 4.09, 2.91], [5.44, 3.26, 10.23], [7.64, 10.81, 9.96], [2.42, 6.72, 9.49]], "Zr": [[5.02, 9.63, 0.11], [2.56, 10.86, 7.2], [2.7, 5.05, 7.32], [10.73, 6.17, 8.38], [6.78, 5.1, 5.62], [0.39, 2.38, 3.95], [7.75, 10.15, 1.75], [9.94, 10.06, 4.43], [3.55, 1.39, 4.11], [9.45, 9.12, 8.89], [5.96, 8.23, 6.28], [10.64, 8.59, 1.65], [0.8, 1.81, 0.46], [6.84, 5.85, 9.62], [4.27, 4.55, 3.26], [7.76, 2.5, 8.9], [6.66, 0.02, 4.89], [3.59, 6.99, 4.83], [9.72, 4.25, 10.71]]}}, "density": {"method": "The volume that VASP's r²SCAN gave after the learned potential's quench.", "known_error": "Against 31 measured amorphous metals it was 3% high on average, and its root-mean-square error in a change was 9%.", "g_per_cm3": 8.3}}